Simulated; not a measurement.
{"material": "amorphous SiO₂/largely crystalline HfO₂ with an oxide layer of 75% Dy and 25% Na", "family": "dipole layers between amorphous silica and largely crystalline hafnia", "design": {"dopant": "Na", "codopant": "Dy", "share": 75}, "added_cations_1e14_per_cm2": {"Dy": 5.44, "Na": 1.81}, "method": "Learned potentials made this structure. NEP89 quenched the two films, and PET-MAD relaxed them, and then, with every mass set to 25 u, melted the middle of the stack at 5000 K, held it at 3200 K for 4.5 ps, cooled it to 1400 K in 9 ps and then to 100 K, and relaxed it. r²SCAN in our DFT code at 500 eV (PAW, Γ point, dipole correction) then relaxed it for up to 12 steps, towards 0.12 eV/Å. Atoms tagged 0 stayed where the potentials put them, and those tagged 2 moved as one body. The undoped stacks' and crystalline oxides' values were calculated beforehand in our DFT code, with the same PAW files. A threshold shift is the vacuum step of a blank, which is the same stack with a layer of HfO₂, less this stack's. The learned potential is poor for open 4f shells, so it melted Y in place of Dy, and only the DFT relaxation tells the two apart. There Dy is trivalent, with its 4f electrons held in the core, so their levels are left out of the gap.", "check_against_measurements": "This method missed its check: for six elements, differences between mean shifts were 0.32 V off, where 0.25 was allowed and predicting no change gives 0.44. That supports a large change's direction, and not its size. The other quantities are unchecked. Measured with Dy alone, in other stacks: about −0.25 V from a 1 nm cap, of which an unknown share reached the interface (Van Elshocht et al., Journal of Vacuum Science and Technology B 27, 209, 2009). No measured shift was compared for Na.", "limits": "There is no silicon channel, gate metal or fixed charge, and the layer was put at the interface by hand. The potentials have no explicit long-range electrostatics. PET-MAD's energies favour large dipoles more than r²SCAN's do, so it probably exaggerates differences between layers. The slab's free faces can set its gap. The melt's height is fixed by an assumed volume for each oxide, which the added thickness mostly repeats.", "note": "This is one small glass. Its step scatters from glass to glass by 0.6 to 1.2 V, depending on the layer, so only the mean of many is a prediction. A state's shares are as our DFT code divides it among the atoms, and another division would give other shares.", "caution": "Some of these results are doubtful; see the notes after them.", "zero_of_the_shifts": "The blank only adds HfO₂ to HfO₂, which should shift nothing, yet its vacuum step lies 0.26 ± 0.05 V from that of the stack with no layer, for an unknown cause. So the zero of these shifts is unsure by about that much, and those from the blank were mostly more negative than the measured ones.", "threshold_shift_of_all_cells_V": {"mean": -0.84, "standard_error": 0.089, "cells": 127, "mean_from_the_stack_with_no_layer": -0.579}, "r2SCAN": {"vacuum_step_hafnia_less_silica_eV": -1.998, "slab_gap_eV": 3.428, "highest_filled_state_shares": {"O": 0.94, "Si": 0.04, "Hf": 0.0, "Dy": 0.0, "Na": 0.01}, "lowest_empty_state_shares": {"O": 0.4, "Si": 0.0, "Hf": 0.6, "Dy": 0.0, "Na": 0.0}, "threshold_shift_V": 0.092, "largest_force_left_eV_per_angstrom": 0.118, "dopants": {"Dy": {"effective_coordination_number": 5.37, "oxygen_bond_angstrom": 2.255, "share_of_its_oxygens_on_Si": 0.48, "share_of_its_oxygens_on_Hf": 0.52}, "Na": {"effective_coordination_number": 3.31, "oxygen_bond_angstrom": 2.337, "share_of_its_oxygens_on_Si": 1.0, "share_of_its_oxygens_on_Hf": 0.17}}, "Si_O_Si_bridges": 40, "oxygens_on_one_Si": 16, "O_O_bonds": 0}, "structure_from_the_learned_potentials": {"cell_angstrom": [10.5, 10.5, 29.0], "elements": "O O O O O Si O Si O O O O Si O Si O Si O Si O O O O Si O Si Si Si O Si O O O Si O Si Si O Si Si O O Si O O Si O Si O O O O O O O Si Si O O O O Si O O O O O O Si O O Si O Hf O O O O Hf Hf O O Hf O O Hf O O Hf O Hf O O O O O Hf O Hf O O O O O O O Hf O O O Hf Hf Hf O O Hf O Hf Hf O O O Hf Hf Hf O O O O O O Hf Hf Hf O O Hf O O O O O O Hf O O O O Dy Na Dy O O O Dy Dy O O O Na Dy Dy", "tags": "000101110101011001100000000101101110000000101101110011000101111110111101122221211211221121212222121122221221211221121212221111222112111211111212111111111111111111", "positions_angstrom": [[1.98, 3.914, 7.931], [7.871, 2.614, 8.048], [5.545, 5.747, 6.553], [5.318, 8.261, 10.473], [4.013, 0.08, 5.972], [10.029, 3.502, 16.761], [4.112, 3.812, 10.857], [0.675, 4.595, 11.81], [9.98, 6.447, 5.171], [10.184, 3.415, 12.15], [4.756, 4.007, 8.32], [6.318, 0.878, 11.46], [0.583, 4.335, 8.66], [7.25, 9.775, 9.57], [3.78, 7.648, 10.407], [0.914, 9.46, 8.91], [7.845, 2.907, 6.434], [0.713, 4.419, 16.164], [2.348, 10.067, 9.38], [8.814, 4.104, 5.912], [8.344, 1.584, 5.598], [6.611, 7.559, 8.23], [1.002, 4.284, 5.517], [5.262, 9.753, 6.589], [1.362, 9.98, 6.396], [8.335, 0.04, 6.12], [10.143, 5.045, 6.011], [7.032, 7.102, 15.577], [5.351, 8.254, 5.965], [4.529, 5.656, 14.814], [9.019, 10.117, 16.284], [2.798, 0.661, 8.224], [7.927, 5.841, 12.108], [7.691, 0.137, 10.877], [8.396, 6.661, 16.344], [9.176, 7.733, 5.809], [5.084, 4.227, 6.751], [10.095, 8.07, 7.106], [2.203, 3.553, 6.342], [0.196, 9.522, 7.461], [6.27, 3.27, 6.183], [4.989, 9.603, 8.176], [6.099, 2.029, 12.624], [9.394, 0.018, 7.375], [8.677, 1.351, 10.303], [4.686, 4.815, 9.739], [2.123, 1.965, 6.038], [3.724, 3.692, 12.418], [8.417, 9.689, 11.937], [6.132, 5.275, 10.262], [6.756, 10.362, 6.46], [8.835, 9.25, 5.191], [3.776, 6.164, 9.755], [3.136, 7.908, 11.858], [10.26, 2.956, 8.833], [2.582, 0.539, 6.625], [6.294, 7.138, 6.682], [3.074, 8.619, 9.352], [7.734, 7.048, 6.001], [4.406, 4.668, 13.533], [8.323, 4.016, 10.173], [7.301, 4.692, 11.229], [6.718, 3.46, 12.16], [2.148, 4.018, 12.463], [2.351, 0.261, 10.818], [10.331, 5.324, 7.613], [4.41, 2.186, 12.769], [0.872, 4.875, 10.163], [8.752, 2.703, 9.382], [6.878, 1.579, 13.939], [3.7, 4.014, 5.934], [6.053, 8.801, 9.128], [7.165, 2.192, 18.068], [1.834, 7.339, 22.302], [5.332, 0.656, 23.829], [0.084, 0.97, 22.003], [5.331, 3.463, 23.767], [5.572, 4.494, 19.149], [8.835, 2.089, 22.297], [5.598, 0.893, 18.366], [7.477, 10.215, 18.632], [1.832, 0.657, 23.824], [3.768, 3.431, 19.647], [1.643, 10.327, 16.778], [5.336, 8.716, 23.775], [5.335, 7.34, 22.306], [3.906, 7.091, 14.478], [5.317, 0.18, 16.596], [3.585, 10.005, 23.401], [1.764, 7.574, 20.207], [0.086, 10.007, 23.399], [8.687, 4.989, 19.994], [3.584, 0.971, 22.009], [8.834, 5.904, 23.826], [5.329, 5.903, 23.829], [7.088, 8.748, 21.824], [1.727, 1.03, 18.383], [0.084, 6.223, 22.007], [0.262, 8.964, 16.031], [5.119, 9.82, 19.503], [1.832, 5.903, 23.822], [3.584, 6.224, 22.006], [1.83, 3.464, 23.762], [7.083, 6.224, 22.014], [3.484, 7.696, 17.877], [3.577, 3.493, 21.812], [0.081, 4.752, 23.391], [7.116, 6.952, 18.591], [0.084, 8.744, 21.821], [3.1, 4.996, 18.68], [10.393, 3.803, 19.738], [3.58, 4.753, 23.393], [5.333, 2.089, 22.3], [8.928, 2.35, 20.117], [3.638, 1.864, 18.305], [7.085, 10.006, 23.405], [5.467, 2.217, 20.188], [1.833, 2.088, 22.293], [8.863, 0.984, 17.722], [1.837, 8.714, 23.77], [8.833, 3.465, 23.765], [0.079, 3.494, 21.808], [1.909, 5.728, 17.167], [6.919, 8.588, 19.691], [0.238, 8.846, 19.698], [2.129, 10.05, 19.625], [7.082, 3.498, 21.814], [7.084, 0.974, 22.015], [8.836, 8.716, 23.779], [2.338, 9.44, 14.166], [10.3, 0.164, 18.896], [7.082, 4.754, 23.398], [7.24, 3.537, 19.668], [3.523, 8.532, 19.687], [8.925, 7.879, 20.112], [8.839, 0.657, 23.826], [9.016, 6.352, 18.26], [1.784, 2.602, 20.083], [5.209, 7.403, 20.184], [10.318, 8.008, 17.885], [8.936, 4.32, 17.657], [3.593, 8.747, 21.819], [9.276, 2.319, 16.0], [8.835, 7.343, 22.307], [5.045, 9.745, 14.058], [6.114, 5.721, 15.304], [0.23, 2.556, 18.002], [7.439, 7.989, 14.292], [1.826, 7.338, 13.626], [0.427, 1.514, 11.195], [8.9, 7.645, 12.709], [0.404, 6.083, 12.461], [1.563, 7.306, 15.979], [10.342, 8.345, 14.205], [5.109, 6.198, 17.893], [6.862, 10.162, 14.978], [3.733, 5.194, 16.183], [5.949, 7.989, 16.422], [0.489, 5.472, 18.692], [8.72, 3.094, 13.805], [3.595, 10.08, 12.58], [3.86, 9.014, 15.775]]}, "structure_after_r2SCAN": {"cell_angstrom": [10.5, 10.5, 29.0], "elements": "O O O O O Si O Si O O O O Si O Si O Si O Si O O O O Si O Si Si Si O Si O O O Si O Si Si O Si Si O O Si O O Si O Si O O O O O O O Si Si O O O O Si O O O O O O Si O O Si O Hf O O O O Hf Hf O O Hf O O Hf O O Hf O Hf O O O O O Hf O Hf O O O O O O O Hf O O O Hf Hf Hf O O Hf O Hf Hf O O O Hf Hf Hf O O O O O O Hf Hf Hf O O Hf O O O O O O Hf O O O O Dy Na Dy O O O Dy Dy O O O Na Dy Dy", "tags": "000101110101011001100000000101101110000000101101110011000101111110111101122221211211221121212222121122221221211221121212221111222112111211111212111111111111111111", "positions_angstrom": [[1.98, 3.914, 7.931], [7.871, 2.614, 8.048], [5.545, 5.747, 6.553], [5.295, 8.275, 10.45], [4.013, 0.08, 5.972], [10.554, 3.52, 16.492], [4.128, 3.743, 10.803], [0.746, 4.522, 11.771], [9.98, 6.447, 5.171], [10.308, 3.303, 12.097], [4.756, 4.007, 8.32], [6.343, 0.853, 11.427], [0.583, 4.335, 8.66], [7.289, 9.728, 9.588], [3.779, 7.626, 10.323], [0.914, 9.46, 8.91], [7.845, 2.907, 6.434], [1.195, 4.527, 15.963], [2.362, 10.046, 9.352], [8.814, 4.104, 5.912], [8.344, 1.584, 5.598], [6.611, 7.559, 8.23], [1.002, 4.284, 5.517], [5.262, 9.753, 6.589], [1.362, 9.98, 6.396], [8.335, 0.04, 6.12], [10.143, 5.045, 6.011], [7.377, 6.987, 15.344], [5.351, 8.254, 5.965], [4.854, 5.648, 14.629], [9.533, 10.159, 15.967], [2.798, 0.661, 8.224], [7.999, 5.837, 12.062], [7.728, 0.135, 10.864], [8.719, 6.488, 16.107], [9.176, 7.733, 5.809], [5.084, 4.227, 6.751], [10.095, 8.07, 7.106], [2.203, 3.553, 6.342], [0.196, 9.522, 7.461], [6.27, 3.27, 6.183], [4.989, 9.603, 8.176], [6.154, 2.015, 12.583], [9.394, 0.018, 7.375], [8.685, 1.351, 10.28], [4.701, 4.793, 9.731], [2.123, 1.965, 6.038], [3.795, 3.653, 12.373], [8.502, 9.747, 11.951], [6.131, 5.284, 10.27], [6.756, 10.362, 6.46], [8.835, 9.25, 5.191], [3.778, 6.132, 9.719], [3.125, 7.881, 11.767], [10.26, 2.956, 8.833], [2.582, 0.539, 6.625], [6.294, 7.138, 6.682], [3.064, 8.582, 9.266], [7.734, 7.048, 6.001], [4.569, 4.616, 13.416], [8.352, 4.034, 10.148], [7.326, 4.702, 11.199], [6.755, 3.442, 12.096], [2.248, 4.101, 12.474], [2.388, 0.2, 10.807], [10.331, 5.324, 7.613], [4.463, 2.143, 12.739], [0.921, 4.868, 10.147], [8.763, 2.708, 9.371], [6.993, 1.592, 13.867], [3.7, 4.014, 5.934], [6.065, 8.805, 9.118], [7.623, 2.174, 17.754], [2.312, 7.33, 22.021], [5.809, 0.646, 23.549], [0.561, 0.96, 21.722], [5.808, 3.454, 23.487], [6.047, 4.436, 18.86], [9.312, 2.079, 22.016], [6.066, 0.878, 18.066], [7.954, 10.204, 18.324], [2.309, 0.647, 23.544], [4.249, 3.399, 19.386], [2.24, 10.278, 16.592], [5.813, 8.707, 23.495], [5.812, 7.331, 22.026], [4.215, 7.062, 14.25], [5.735, 0.043, 16.368], [4.062, 9.995, 23.12], [2.23, 7.582, 19.934], [0.563, 9.997, 23.118], [9.137, 4.977, 19.748], [4.061, 0.961, 21.729], [9.312, 5.894, 23.546], [5.807, 5.893, 23.549], [7.565, 8.739, 21.544], [2.217, 1.027, 18.132], [0.561, 6.213, 21.727], [0.777, 9.019, 15.668], [5.598, 9.825, 19.24], [2.31, 5.893, 23.542], [4.061, 6.214, 21.726], [2.308, 3.454, 23.482], [7.561, 6.214, 21.734], [3.845, 7.645, 17.672], [4.055, 3.483, 21.532], [0.559, 4.743, 23.111], [7.583, 6.96, 18.363], [0.561, 8.734, 21.541], [3.562, 5.01, 18.55], [10.854, 3.79, 19.452], [4.057, 4.744, 23.113], [5.81, 2.079, 22.02], [9.401, 2.325, 19.825], [4.127, 1.859, 18.029], [7.562, 9.997, 23.125], [5.959, 2.181, 19.919], [2.31, 2.078, 22.013], [9.341, 0.981, 17.408], [2.314, 8.705, 23.49], [9.31, 3.455, 23.485], [0.556, 3.485, 21.528], [2.379, 5.829, 17.064], [7.394, 8.604, 19.416], [0.699, 8.845, 19.395], [2.587, 10.071, 19.416], [7.559, 3.488, 21.534], [7.561, 0.964, 21.735], [9.313, 8.706, 23.498], [2.458, 9.351, 14.126], [10.776, 0.169, 18.593], [7.559, 4.744, 23.118], [7.722, 3.507, 19.375], [3.977, 8.572, 19.445], [9.398, 7.884, 19.848], [9.316, 0.648, 23.546], [9.456, 6.342, 17.999], [2.264, 2.575, 19.822], [5.66, 7.401, 19.897], [10.742, 8.014, 17.598], [9.472, 4.258, 17.49], [4.07, 8.737, 21.539], [9.766, 2.376, 15.714], [9.312, 7.333, 22.026], [5.26, 9.693, 13.853], [6.475, 5.64, 14.953], [0.777, 2.559, 17.7], [7.783, 7.948, 14.117], [2.027, 7.094, 13.512], [0.375, 1.308, 11.252], [9.152, 7.598, 12.501], [0.443, 5.999, 12.412], [1.982, 7.322, 15.783], [10.643, 8.225, 13.974], [5.546, 6.205, 17.743], [7.15, 10.075, 14.674], [4.155, 5.231, 16.056], [6.284, 7.844, 16.21], [0.94, 5.507, 18.516], [8.773, 3.158, 13.744], [3.688, 9.987, 12.492], [4.174, 8.924, 15.622]]}, "notes_on_the_results": {"known_limit": "Where our DFT code holds a lanthanide's 4f shell in the core, it uses pslibrary's PAW files with an added f projector. That projector was set by agreement with VASP, so a repeat in VASP isn't wholly independent. "}, "run_times": ["melt and quench of 2 cells with the learned potential PET-MAD, 64 runs (162 atoms): 2,286 to 7,151 s each on 4 vCPUs (AMD EPYC, Intel Xeon).", "r²SCAN relaxation in our DFT code, 127 runs (162 atoms): 120 to 1,140 s each on 16 vCPUs (AMD EPYC, Intel Xeon).", "HSE06 single point in our DFT code, 4 runs (162 atoms): 818 to 1,476 s each on 16 vCPUs (Intel Xeon)."]}